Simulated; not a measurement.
{"formula": "AuInS2", "space_group": "P2_1", "property": "band gap", "method": {"name": "HSE06, without phonons or spin–orbit coupling, but for the values that name the coupling", "program": "dft", "known_error": "In our tests on 150 semiconductors to which it gave 1 to 4 eV, HSE06 missed the measured gap by 0.3 eV on average, and was up to about 1 eV too narrow in ionic ones."}, "notes": ["The change that spin–orbit coupling makes to the gap is from HSE06 made self-consistent with it.", "In our tests on 16 gaps under 4 eV, HSE06 with the coupling was 0.2 eV narrower than measured on average, and it can be 1 eV narrower in an ionic crystal.", "Coordinates of k are in the reciprocal axes of the conventional cell."], "structure": {"cell": {"a": 3.728, "b": 6.038, "c": 8.717, "beta": 100.22}, "sites": [["Au", "2a", -0.0018, 0, 0.0013], ["In", "2a", 0.2875, 0.1791, 0.5938], ["S", "2a", 0.1196, 0.7476, 0.2009], ["S", "2a", 0.2978, 0.76, 0.6027]], "relaxed_in": "r²SCAN+rVV10", "starting_structure": "a calculated one from the Alexandria database"}, "values": {"band_gap_eV": 1.61, "gap_type": "direct", "valence_top_at": "zone-boundary point k = (0.5, 0, 0)", "conduction_bottom_at": "zone-boundary point k = (0.5, 0, 0)", "least_direct_gap_eV": 1.61, "band_gap_with_spin_orbit_eV": 1.49, "least_direct_gap_with_spin_orbit_eV": 1.49}, "ground_state": {"method": "r²SCAN+rVV10", "program": "dft", "energy_above_hull_meV_per_atom": 59, "band_gap_eV": 1.01, "band_gap_with_spin_orbit_eV": 0.9, "magnetic_order": "none"}, "notes_on_the_results": {"notes": ["The valence bands are as high at a point near k = (0.46, 0, −0.29), to within 0.01 eV.", "The remaining notes are on the crystal's structure and ground state.", "The crystal lies 59 meV per atom above another structure of this formula, one from OQMD in space group R-3m."]}, "run_times": {"this_property": ["HSE06 single point with band energies, 2 runs (8 atoms, bands at 3 k-points): 16 s (30 k-points) and 39 s (84 k-points) on 16 vCPUs (Intel Xeon).", "HSE06+SOC single point with band energies (8 atoms, 30 k-points, bands at 3 k-points): 66 s on 16 vCPUs (AMD EPYC).", "Together these used 32 vCPU-minutes."]}}